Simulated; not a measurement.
{"formula": "Sr6GaAl2", "space_group": "Immm", "property": "electric field gradients and quadrupole couplings", "method": {"name": "r²SCAN", "program": "dft", "known_error": "In our tests on 74 crystals, none a known magnet or with a U, 83 quadrupole couplings lay typically 10% from the measured ones, but small ones can be far off, and in four salts with nearly degenerate d orbitals Fe's Mössbauer splittings were mostly 1.6 to 3 times too large."}, "notes": ["The gradients are those of the magnetic state, whose order, uneven filling of the orbitals or slight distortion can give a site a gradient or an asymmetry that the structure's symmetry forbids. An NQR line leaves out the hyperfine field of that order, which would split it."], "caution": "Some of these results are doubtful; see the notes after them.", "values": {"sites": null}, "structure": {"cell": {"a": 11.056, "b": 10.932, "c": 11.435}, "sites": [["Sr", "8l", 0, 0.195, 0.2524], ["Sr", "8m", 0.29, 0, 0.3308], ["Sr", "8n", 0.2615, 0.1755, 0], ["Ga", "2a", 0, 0, 0], ["Ga", "2c", 0.5, 0.5, 0], ["Al", "4g", 0, 0.3678, 0], ["Al", "4j", 0.5, 0, 0.1132]], "relaxed_in": "r²SCAN", "starting_structure": "a calculated one from the Alexandria database"}, "ground_state": {"method": "r²SCAN", "program": "dft", "energy_above_hull_meV_per_atom": 86, "magnetic_order": "ferromagnetic", "kind_of_order_is_decided_in_this_method": false}, "notes_on_the_results": {"notes": ["The gradients are for atoms at rest. Vzz is the tensor's principal value of largest size, in 10²¹ V/m², and η its asymmetry. C_Q is the size of eQVzz/h, for ²⁷Al, which has spin 5/2 and Q = +146.6 mb (Stone, IAEA, INDC(NDS)-0833, 2021). A site's number counts its element's sites in the structure's order. None is given as a value, since a gradient at Al didn't settle.", "At Al1, Vzz = −2.61 along a and η = 0.19, so ²⁷Al has C_Q = 9.26 MHz and its highest NQR line at 2.76 MHz.", "The gradient at Al2 didn't settle, since its Vzz of about +1.26 changes by 0.34 on a coarser mesh of k-points.", "By Löwdin's projections, Al1's p orbital along the axis of Vzz holds 0.98 electrons, and the two across it 0.71 each on average. These counts move charge from anions to cations, so they compare only between sites with like neighbours, and to about 0.03 electron. In our tests such counts followed large changes of a gradient, but not always those of about 10%.", "Vzz at other sites: Sr1 +5.60, Sr2 +2.19 (with η = 0.99, so of unsure sign), Sr3 −6.35, Ga1 +8.50, Ga2 −2.72. Vzz at Sr2 and Ga2 is unsure, since it changes much with the k-points.", "At another element's site that isn't called unsure, a coarser mesh of k-points may change the gradient by up to a quarter, or by 0.04 × 10²¹ V/m² where it is small.", "The remaining notes are on the crystal's structure and ground state.", "The crystal's relaxation moved far from the starting structure.", "DFT often gives a metal weak moments that the real one lacks, so this one's may not be real."]}, "run_times": {"this_property": ["r²SCAN single point with electric field gradients, 2 runs (18 atoms, spin-polarised): 2.2 min (5×5×5 k-mesh) and 26 min (256 k-points) on 16 vCPUs (Intel Xeon).", "r²SCAN single point (18 atoms, 5×5×5 k-mesh, spin-polarised): 5.2 min on 16 vCPUs (Intel Xeon).", "Together these used 8.8 vCPU-hours."]}}